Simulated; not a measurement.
{"material": "amorphous In₁₄Ag₉As₅Se₇₂", "nominal_atomic_percent": {"Ag": 9.0, "As": 5.0, "In": 14.0, "Se": 72.0}, "how_its_cells_were_made": "The learned potential PET-MAD-S 1.6 cooled 6 melts of about 100 atoms (starting temperature 900 to 1100 K) at 7.1 to 8.3 K/ps, under 1 GPa and with its pressure corrected to DFT's, to 45% of their starting temperature, and then to 300 K in a few ps. VASP, in r²SCAN+rVV10 without spin, then relaxed each glass's atoms and volume at 0 K. The melts were cooled under a load, which was chosen to bring six trial glasses near their measured densities. So fast a quench leaves more disorder than a real glass has, and the composition may really crystallise or unmix.", "cell": "Number 5 of 6. One cell's values scatter about the glass's.", "atoms_in_the_cell": {"Ag": 9, "As": 5, "In": 14, "Se": 72}, "structure": {"method": "A learned potential's quench, last relaxed in r²SCAN+rVV10 by our DFT code.", "cubic_cell_side_angstrom": 14.03, "positions_angstrom": {"Ag": [[6.48, 3.07, 13.02], [8.47, 12.71, 10.28], [2.32, 8.39, 1.83], [12.06, 5.47, 10.78], [2.13, 6.95, 7.92], [9.97, 8.24, 3.09], [11.13, 13.4, 11.0], [9.08, 4.5, 1.24], [6.63, 0.18, 6.88]], "As": [[0.41, 13.6, 1.89], [12.74, 2.35, 13.22], [2.76, 7.98, 11.66], [7.95, 0.37, 0.84], [13.55, 6.3, 0.15]], "In": [[5.63, 5.74, 9.97], [8.63, 9.99, 13.32], [12.57, 9.24, 12.38], [2.42, 5.06, 2.92], [1.19, 0.06, 11.05], [10.81, 7.72, 8.14], [13.09, 11.26, 4.24], [3.54, 1.3, 14.02], [3.91, 2.46, 10.28], [6.03, 7.46, 2.3], [6.98, 9.52, 6.03], [5.6, 10.87, 1.5], [5.85, 5.85, 5.63], [12.22, 1.99, 9.31]], "Se": [[10.69, 0.71, 5.75], [2.85, 8.96, 9.44], [7.14, 13.69, 12.69], [7.31, 2.72, 7.83], [9.35, 6.49, 11.66], [11.15, 9.8, 10.01], [6.53, 13.39, 4.38], [4.04, 3.6, 12.7], [4.82, 0.86, 3.72], [5.01, 5.1, 3.13], [10.88, 5.95, 2.28], [5.75, 3.3, 6.2], [6.56, 3.08, 10.19], [0.77, 6.62, 4.25], [7.9, 9.48, 1.73], [2.4, 12.44, 2.88], [4.55, 8.72, 0.44], [13.63, 7.87, 8.6], [7.67, 7.41, 4.51], [11.26, 8.32, 5.62], [10.97, 10.57, 6.31], [9.54, 0.95, 9.42], [9.24, 1.82, 4.27], [4.94, 8.53, 10.5], [6.76, 5.65, 0.32], [7.39, 6.04, 8.01], [11.21, 3.04, 11.53], [7.06, 6.86, 12.36], [0.82, 2.61, 10.11], [0.96, 10.55, 2.25], [10.52, 13.46, 0.82], [5.3, 11.12, 4.17], [8.06, 8.27, 8.33], [2.49, 3.81, 6.1], [12.61, 13.49, 8.48], [4.0, 8.67, 3.98], [1.58, 1.35, 7.38], [13.19, 8.58, 0.9], [11.26, 4.92, 4.39], [6.16, 12.66, 8.95], [1.92, 6.06, 0.55], [12.11, 3.87, 7.48], [4.28, 7.92, 6.23], [3.77, 0.95, 8.06], [8.9, 10.2, 10.59], [5.35, 10.84, 7.74], [10.61, 11.8, 13.15], [2.23, 10.06, 12.78], [0.83, 10.09, 5.77], [3.26, 5.03, 9.41], [5.57, 1.82, 1.67], [13.19, 0.03, 12.65], [10.51, 5.12, 8.68], [9.38, 13.65, 7.37], [3.64, 14.0, 11.71], [6.33, 11.46, 12.91], [3.59, 12.58, 0.86], [0.71, 3.37, 12.38], [11.29, 10.49, 2.48], [0.43, 10.94, 11.51], [1.29, 1.77, 1.39], [0.92, 13.22, 8.51], [8.77, 2.33, 13.84], [0.75, 5.47, 6.29], [9.16, 4.07, 4.97], [0.02, 10.1, 7.96], [8.93, 11.25, 5.32], [10.37, 7.76, 13.36], [1.92, 2.75, 3.96], [13.83, 6.93, 11.81], [13.39, 13.88, 4.0], [9.79, 12.28, 2.84]]}}, "density": {"method": "The volume that VASP's r²SCAN+rVV10 gave after the learned potential's quench.", "known_error": "It was about 4% under the measured density in 32 chalcogenide glasses and films.", "g_per_cm3": 5.19}, "thermal_conductivity": {"method": "Calculated by the harmonic theory of Allen and Feldman, in r²SCAN+rVV10 without spin, by our plane-wave PAW DFT code. That relaxed the cell's atoms again at its volume, to 0.003 eV/Å, and found its force constants by perturbation theory, at 420 eV and Γ. They were interpolated to 4×4×4 wavevectors. The long-ranged forces of the Born charges are left out in this cell, where the filled and empty levels at that k-point, which may be a defect's, lie within 0.5 eV, and the levels there are smeared by 0.05 eV. A mode's diffusivity sums its couplings to the others by the heat flux, and we gave that sum's delta function a Gaussian's standard deviation of 0.36 meV, which is four spacings of the lower half of the modes. The modes have Bose–Einstein statistics, and the structure is frozen at every temperature. Anharmonicity, the long free paths of sound waves, any electrons' heat and a film's interfaces are left out.", "known_error": "It usually reads low, and it failed its check on changes. For about 35 chalcogenide glasses and films at room temperature, it gave a median of about 0.75 of the measured value, and 0.6 to 1.15 for eight in ten. Most bulk selenides read about 0.7, as did Ge₂Sb₂Te₅, the best-measured film, while one laboratory's films and two Te-rich glasses mostly read high. It followed the changes among bulk Ge–Ga–Se glasses, but among like tellurides it did worse than assuming none. Other temperatures are unchecked, and many such glasses soften or crystallise below 600 K.", "at_300_k_w_per_m_k": 0.176, "along_x_y_and_z_at_300_k_w_per_m_k": [0.177, 0.168, 0.183], "by_temperature_w_per_m_k": {"100 K": 0.161, "150 K": 0.17, "200 K": 0.174, "250 K": 0.175, "300 K": 0.176, "400 K": 0.177, "500 K": 0.178, "600 K": 0.178}}, "run_times": ["r²SCAN+rVV10 relaxation, perturbation theory and Allen–Feldman sums in our DFT code (100 atoms): 3,328 s on 16 vCPUs (AMD EPYC)."]}